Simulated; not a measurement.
{"property": "migration barrier of a dopant or an impurity", "host": "ZrO2", "host_structure": "monoclinic", "guest": "Pt", "defect": "interstitial Pt", "charge": 0, "unpaired_electrons": 0, "choice_of_charge": "A rough first look in r²SCAN tried the charges +2, +1 and 0. This one was taken as the lowest of those over part of the gap. It needn't be the stable one at a given Fermi level.", "definition": "The highest point of the lowest path that was found on which the guest can travel without end in at least one direction, counted from the defect's lowest form (a form is a relaxed local minimum), at a fixed charge and spin. As for diffusion in equilibrium, the path needn't pass through that form, though a guest that starts there has to get out of it first. The guest may take a host atom's site while that atom stays beside it (within 3.3 Å for the lowest form, unless the path has a lower one, and about 4.7 Å on the way, or 0.3 Å more in the larger cell). It leaves out the energy to form the defect, and any trapping at others.", "method": "Plane-wave PAW DFT in our DFT code, on the host's r²SCAN lattice, with the supercell fixed and all atoms free. Forms were relaxed from many starts and joined by climbing-image elastic bands, in r²SCAN at 420 eV, in 96 sites with one mean-value k-point. The search then went on from its low forms and hops in 240 sites with the Γ point. In all it took 182 relaxations and 125 bands in r²SCAN. r²SCAN's barrier is from single points on the deciding structures, at 520 eV with one mean-value k-point. HSE06's adds to each of those the change from r²SCAN to HSE06 in the 96-site cell, where both relaxed the forms and the bands. HSE06 had no search of its own. The barrier has no spin polarisation. Single points at 420 eV, with the searches' k-points, then tested the lowest form and the highest saddle against r²SCAN's triplet and, if that lay under 2.5 eV above, against a start with opposite spins. Warnings about magnetism can come from those. There is no zero-point, thermal, spin–orbit or added dispersion term.", "known_errors": "Against measured barriers of interstitials, r²SCAN missed 13 in covalent semiconductors, mostly silicon, by 0.11 eV on average (at worst 0.75 too low); 5 of H, Li and He in TiO₂, SnO₂ and In₂O₃ by 0.42 eV on average (at worst 1.15 too low); and 10 loosely measured ones, most in nitrides, by 0.43 eV on average (at worst 1.15 too low). HSE06 did about as well. None was of a halogen or in HfO₂, ZrO₂ or Al₂O₃, and a measured barrier can include trapping or be along a harder direction. The search can miss a lower form or path. A second one, with other random starts and twice the effort, moved 3 of 97 barriers by over 0.1 eV. VASP, on the same structures, came within 0.02 eV of 18 r²SCAN barriers of closed-shell defects in hosts with a gap, on average, and 0.11 at worst.", "doubts": ["Some of these results are doubtful; see the notes after them."], "migration_barrier_eV": {"r2SCAN": 2.39, "HSE06": 2.31}, "r2SCAN_barrier_is_for_travel": "within the (1 0 0) plane", "directions": {"about": "These are r²SCAN's as relaxed, and those by extent count from form A. Directions and planes are in the conventional cell, and stand for their equivalents, which together may span more dimensions than one path does. All but the lowest had a lighter search, and so are upper bounds.", "r2SCAN_barriers_by_extent_of_travel_eV": {"within the (1 0 0) plane": 2.38, "in all three dimensions": 2.92}}, "path": {"about": "Structures and energies here are r²SCAN's as relaxed, before the final single points, and energies count from form A. A letter stands for all of a form's copies by symmetry, and a hop may be taken either way. Up to five of the lowest forms are listed, with those on the path. Other atoms than those named may lie well off their sites.", "forms": {"A": {"r2SCAN_energy_eV": 0.0, "is": "Pt between the sites. Nearest to the guest are 2 O at 1.99 to 2.07 Å and 1 O at 2.29 Å."}, "B": {"r2SCAN_energy_eV": 0.39, "is": "Pt between the sites. Nearest to the guest are 2 O at 2.07 Å, 2 O at 2.32 to 2.43 Å and 2 Zr at 2.55 to 2.57 Å."}, "C": {"r2SCAN_energy_eV": 0.5, "is": "Pt between the sites. Nearest to the guest are 2 O at 1.99 to 2.09 Å and 1 Zr at 2.46 Å."}, "D": {"r2SCAN_energy_eV": 1.19, "is": "Pt between the sites. Nearest to the guest are 2 O at 1.96 to 1.98 Å."}, "E": {"r2SCAN_energy_eV": 1.43, "is": "Pt between the sites. Nearest to the guest are 2 O at 1.94 to 1.98 Å."}}, "hops": [{"hop": 1, "between": ["A", "A"], "largest_moves": "Pt by 3.4 Å", "r2SCAN_energies_along_it_eV": [0.0, 0.4, 1.05, 2.38, 2.37, 2.23, 1.63, 0.48, 0.0], "is_the_highest": true}], "a_sequence_of_hops_that_repeats": [1], "at_the_highest_saddle": "Nearest to the guest are 2 O at 1.98 to 1.99 Å, 1 O at 2.33 Å and 1 Zr at 2.40 Å."}, "r2SCAN_as_relaxed_by_sites_in_the_supercell_eV": {"96": 2.49, "240": 2.38, "96, for the larger cell's form and saddle": 2.49}, "structures": {"about": "The cells are the host's r²SCAN ones. The atoms are those within 4.5 Å of the guest, in Å from it, as r²SCAN relaxed them. The saddle needn't lie beside the lowest form.", "space_group": "P2_1/c (14)", "conventional_cell_ang": [[5.154, 0.0, 0.0], [0.0, 5.226, 0.0], [-0.872, 0.0, 5.259]], "supercell_ang": [[-3.41, 10.451, -10.518], [3.41, 10.451, 10.518], [14.59, 0.0, 5.259]], "lowest_form": ["Pt 0.00 0.00 0.00", "O 0.91 1.36 -1.13", "O -1.54 -1.04 0.92", "O 1.43 -1.78 -0.15", "O -1.26 -1.26 -1.81", "Zr -0.97 0.52 2.43", "Zr 2.56 0.02 -0.77", "Zr -0.58 2.65 -0.21", "Zr -0.50 -2.73 -0.37", "O 0.77 -0.66 2.64", "O 0.11 2.19 1.82", "Zr -2.75 0.04 -0.76", "O -2.28 1.57 0.76", "O -1.64 1.57 -1.97", "Zr -0.08 0.46 -2.97", "O 1.66 -0.63 -2.63", "O 3.08 1.51 0.69", "Zr 1.97 -2.19 1.90", "O 0.23 -3.25 1.60", "O 3.57 -1.03 0.92", "O 1.18 3.75 0.05", "Zr 1.95 3.09 1.93", "O -3.91 -1.51 -0.01", "O -2.06 -1.11 3.55", "Zr -3.19 -2.16 1.90", "O 1.13 1.94 -3.69", "O -2.09 -3.74 0.67", "O 3.55 1.56 -1.96", "O 0.64 -4.25 -1.00", "O -3.52 -0.62 -2.66", "O -0.22 1.08 4.32"], "highest_saddle": ["Pt 0.00 0.00 0.00", "O 1.85 0.54 0.47", "O -1.41 -0.29 -1.38", "O -1.44 1.18 1.40", "Zr 1.11 -1.46 -1.55", "Zr 0.51 2.09 1.52", "Zr -2.05 1.62 -0.77", "O -0.33 2.76 -0.44", "O -0.68 -1.78 2.11", "O -0.14 -2.83 -0.67", "Zr -2.39 -0.65 1.83", "O 2.17 -2.19 0.32", "O 1.15 0.49 2.91", "O 2.07 0.36 -2.45", "Zr 2.80 -0.68 1.88", "Zr 0.55 -3.27 1.34", "O -3.57 0.42 0.19", "Zr 3.26 1.49 -0.79", "O -3.03 -2.14 0.38", "O 0.19 -1.82 -3.28", "O 2.09 3.13 0.41", "Zr -1.63 -0.67 -3.48", "O 1.68 -2.22 3.00", "O -0.37 0.83 -4.06", "O -1.68 -0.09 3.81", "O -3.26 0.49 -2.57", "Zr 0.09 -1.10 4.03", "O -2.66 -2.32 -2.30", "O -0.61 3.65 2.13", "O 4.10 0.80 1.09", "Zr -1.96 -3.75 -0.84", "O 2.73 -2.38 -2.38", "Zr 0.96 4.13 -1.23", "O -3.11 3.14 0.40", "Zr -4.13 -1.08 -1.26", "O 2.53 2.94 -2.21"]}, "notes_on_the_results": {"doubts": ["The lowest form's or the saddle's largest moves, in the smaller cell and then in HSE06, add up to over 0.8 Å, so HSE06's value is less sure."]}, "warnings_in_any_run_including_those_set_aside": {"cutoff_below_recommended": "The cutoff of 420 eV is below the recommended 500 eV.", "changed_orbitals": "An atom's p, d or f electrons moved to other orbitals or atoms between two SCF runs.", "neb_end_point": "The last end point is at least 1.087 eV higher than another geometry on the same side of the energy maximum, so the barrier from this end point is underestimated.", "neb_electronic_states": "The barrier may be based on energies from two different electronic states."}, "run_times": ["a first look at one charge, with several r²SCAN relaxations side by side, in our DFT code (97 atoms): 618 s on 16 vCPUs (AMD EPYC).", "a stretch of the search, which is many r²SCAN relaxations and elastic bands, in our DFT code, 5 runs (97 to 241 atoms): 652 to 6,635 s each on 16 vCPUs (AMD EPYC).", "r²SCAN single point, in our DFT code, 2 runs (97 atoms): 19 to 21 s each on 16 vCPUs (AMD EPYC).", "r²SCAN single point, at the higher cutoff and on the finer mesh, in our DFT code, 4 runs (241 atoms): 72 to 94 s each on 16 vCPUs (AMD EPYC).", "relaxations in r²SCAN and then in HSE06, in our DFT code (97 atoms): 92 s on 16 vCPUs (AMD EPYC).", "elastic bands in r²SCAN and then in HSE06, with their ends' relaxations, in our DFT code, 3 runs (97 atoms): 462 to 832 s each on 16 vCPUs (AMD EPYC).", "HSE06 single point, in our DFT code (97 atoms): 74 s on 16 vCPUs (AMD EPYC).", "r²SCAN single points that test a closed shell against spin-polarised states, in our DFT code, 3 runs (97 to 241 atoms): 58 to 212 s each on 16 vCPUs (AMD EPYC)."]}